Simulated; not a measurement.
{"formula": "Pd3AuSn6", "space_group": "R-3m", "property": "optical response and colour of a metal", "method": {"name": "r²SCAN", "program": "dft", "known_error": "In our tests on 21 metals, its reflectance near 633 nm missed the measured one by 4 percentage points in the median, but by 19 to 28 in copper, TiN and AuAl₂, and in an earlier test by 38 in VN."}, "notes": ["The spectrum is that of independent particles, without local fields or spin–orbit coupling. The free electrons' damping isn't calculated, but taken as 0.1 eV. The transitions between bands are smeared by 0.1 eV, and their lifetimes, which would smooth peaks and dips, are left out.", "A reflectance is a flat surface's at normal incidence, and the colour is that of its mirror reflection in daylight. They and ε are means over polarisations. The film is free-standing and has that mean ε, and the sunlight is AM1.5G. The sphere is far smaller than the wavelength, and a value for a range is a mean over photon energy. The dip is the lowest clear local minimum from 390 to 750 nm, and its place is only rough.", "The lowest plasmon is taken as the first energy at which ε₁ rises through zero with an ε₂ under 2, or under 5 if that zero is sharp. The strongest peak of energy loss can lie far higher. Over 8 eV ε₁ often grazes zero, so the plasmon can be many eV wide, and another zero could have counted. Its energy hasn't been tested against measurement."], "values": {"unscreened_plasma_energy_of_free_electrons_eV": 5.77, "least_unscreened_plasma_energy_over_polarisations_eV": 4.53, "polarisation_of_plasmon_and_onset": "across c", "lowest_plasmon_eV": 13.29, "interband_onset_eV": null, "reflectance_percent": {"450 nm": 68, "550 nm": 69, "633 nm": 65, "650 nm": 65}, "permittivity_at_633_nm": {"ε1": -8.8, "ε2": 26}, "dip_in_reflectance": {"wavelength_nm": 620, "reflectance_percent": 65}, "interband_ε2": {"0.5 eV": 66, "0.75 eV": 48, "1 eV": 42, "1.25 eV": 33, "1.5 eV": 27, "2 eV": 25, "3 eV": 10, "5 eV": 6.1}, "plasmonic_quality_−ε1/ε2_at_633_nm": 0.34, "colour_CIELAB": {"L*": 86, "a*": -4, "b*": 0, "C*": 4}, "sunlight_absorbed_by_an_opaque_piece_percent": 30, "daylight_through_a_10_nm_film_percent": 16, "width_of_hyperbolic_range_eV": 0.0, "absorption_of_a_small_sphere_in_water_um2_per_um3": {"400 to 700 nm": 13, "700 to 1350 nm": 3.9}, "mean_interband_ε2_from_800_to_2500_nm": 41}, "structure": {"cell": {"a": 4.419, "c": 39.393}, "sites": [["Pd", "3a", 0, 0, 0], ["Pd", "6c", 0, 0, 0.43], ["Au", "3b", 0, 0, 0.5], ["Sn", "6c", 0, 0, 0.073], ["Sn", "6c", 0, 0, 0.2032], ["Sn", "6c", 0, 0, 0.36]], "relaxed_in": "r²SCAN", "starting_structure": "a guess, made by putting other elements into another crystal's structure, and relaxing or resizing it with learned potentials"}, "ground_state": {"method": "r²SCAN", "program": "dft", "energy_above_hull_meV_per_atom": 3, "magnetic_order": "none"}, "notes_on_the_results": {"notes": ["The free electrons' plasma energy is 5.77 eV (6.3 across c and 4.5 along c). The plasmon is given for light polarised across c, where the crystal conducts best. With the transitions between bands, the lowest plasmon lies at 13.29 eV, where that polarisation's ε₁ rises through zero and ε₂, with the free electrons' part, is 0.90.", "For light polarised across c, the ε₂ of the transitions between bands is already over 1 at 0.3 eV, the lowest energy that is looked at, so no onset is given. A clear window, in which it stays under 1 just above the plasmon, is looked for only where the plasmon lies under 5 eV.", "At 633 nm, depending on the polarisation, it reflects 66% across c and 62% along c, a contrast of 4 points.", "The absorption of a small sphere of it in water has no strong, clear peak between 0.5 and 5 eV, but rises to 82 μm² per μm³ by 5 eV. The sphere's plasmon needs ε₁ near −3.5 and a small ε₂."]}, "run_times": {"this_property": ["r²SCAN single point with independent-particle optics (10 atoms, 338 k-points, 169-point k-mesh for the optics, 158 bands, k·p interpolation between the k-points): 98 s on 4 vCPUs (AMD EPYC)."]}}